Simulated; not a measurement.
{"formula": "RbZn2In2F7", "space_group": "R32", "property": "effective masses", "method": {"name": "r²SCAN without spin–orbit coupling or phonons, as the bare bands' conductivity masses, averaged over each edge's carriers at 300 K", "program": "The DFT code and BoltzTraP2 26.3.1", "known_error": "In our tests against HSE06 with spin–orbit coupling, r²SCAN's mean masses were 8% off for the electrons of 12 semiconductors and 13% off for the holes of nine, which were mostly too light."}, "notes": ["A carrier's mass is the harmonic mean over directions.", "The distance to the next band is the least at one k-point, among the states within 0.1 eV of the edge.", "Values are capped at 50 mₑ. A heavier mass is only rough, and the interpolation's noise can make it far too light.", "Coordinates of k are in the reciprocal axes of the conventional cell.", "The remaining notes are on the crystal's structure and ground state.", "The gap of a halide in r²SCAN is typically 25 to 35% too narrow, by our tests."], "values": {"electron_mass_mₑ": 0.68, "electron_masses_by_direction_mₑ": {"in the ab plane": 0.45, "along c": "over 50"}, "electron_density_of_states_mass_mₑ": 2.9, "effective_density_of_conduction_states_at_300_K_per_cm3": 1.2e+20, "conduction_bottom_at": "near k = (0.34, 0.34, 0.11)", "distance_to_the_next_conduction_band_eV": 1.61, "hole_mass_mₑ": 0.73, "hole_masses_by_direction_mₑ": {"in the ab plane": 0.56, "along c": 1.9}, "hole_density_of_states_mass_mₑ": 0.79, "effective_density_of_valence_states_at_300_K_per_cm3": 1.8e+19, "valence_top_at": "Γ", "distance_to_the_next_valence_band_eV": 2.64}, "structure": {"cell": {"a": 5.866, "c": 23.754}, "sites": [["Rb", "3a", 0, 0, 0], ["Zn", "6c", 0, 0, 0.4186], ["In", "6c", 0, 0, 0.203], ["F", "3b", 0, 0, 0.5], ["F", "18f", 0.0135, 0.42, 0.934]], "relaxed_in": "r²SCAN", "starting_structure": "a calculated one from the Alexandria database"}, "ground_state": {"method": "r²SCAN", "program": "dft", "energy_above_hull_meV_per_atom": 107, "magnetic_order": "none"}, "notes_on_the_results": {"notes": ["Electrons, whose edge lies at a point near k = (0.34, 0.34, 0.11): 0.45 mₑ in the ab plane and 1100 along c, with a harmonic mean of 0.68. Their density-of-states mass, with all bands and valleys, is 2.87 mₑ. At the edge's own wavevector, the next band lies 2.23 eV higher. Among the states within 0.1 eV of the edge, that vertical distance falls to about 1.61 eV."]}, "run_times": {"this_property": ["r²SCAN single point with band energies, 2 runs (12 atoms, 49 k-points): 8 s (bands at 1 k-point) and 13 s (bands at 32 k-points) on 4 vCPUs (Intel Xeon).", "r²SCAN single point with band energies, 4 runs (12 atoms, 49 k-points): from 17 s (bands at 177 k-points) to 31 s (bands at 247 k-points) on 16 vCPUs (Intel Xeon), summing to 1.7 min.", "BoltzTraP2, band interpolation and Boltzmann transport (12 atoms, 2 bands, 416 irreducible k-points): 6 s on 4 vCPUs (AMD EPYC).", "Together these used 29 vCPU-minutes."]}}